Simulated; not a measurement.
{"formula": "CdAl4Sb4S", "space_group": "R3m", "property": "a calculation that gave no result", "of": {"calculation": "a switching path"}, "method": {"name": "a switching path, for the crystal as relaxed in r²SCAN+rVV10", "program": "The DFT code for the ground state"}, "notes": ["The remaining notes are on the crystal's structure and ground state.", "Without spin–orbit coupling, a narrow gap in r²SCAN+rVV10 of a compound of Sb, Te, Hg or Tl can be too wide as well as too narrow.", "With spin–orbit coupling a gap in r²SCAN+rVV10 is usually too narrow, so it needn't be nearer the real one than the gap without."], "structure": {"cell": {"a": 4.325, "c": 52.529}, "sites": [["Cd", "3a", 0, 0, 0], ["Al", "3a", 0, 0, 0.1961], ["Al", "3a", 0, 0, 0.3936], ["Al", "3a", 0, 0, 0.5973], ["Al", "3a", 0, 0, 0.7948], ["Sb", "3a", 0, 0, 0.1452], ["Sb", "3a", 0, 0, 0.5465], ["Sb", "3a", 0, 0, 0.744], ["Sb", "3a", 0, 0, 0.9475], ["S", "3a", 0, 0, 0.3504]], "relaxed_in": "r²SCAN+rVV10", "starting_structure": "a calculated one, made by putting other elements into a structure from the Materials Project or the Crystallography Open Database and relaxing it with the learned potential PET-OMat"}, "ground_state": {"method": "r²SCAN+rVV10", "program": "dft", "energy_above_hull_meV_per_atom": 16, "magnetic_order": "none"}, "notes_on_the_results": {"notes": ["The polarisation would be the change from a reference, a non-polar structure halfway to the reversed crystal, and each one that DFT was given couldn't be relaxed, or changed too far as it relaxed. The search found only far references, which take a large shear, or a shift of over 1.2 Å for some atom or 0.56 Å as a root mean square. A real crystal may well not switch by so long a route."]}, "run_times": {"this_calculation": ["r²SCAN+rVV10 relaxation, 3 runs (10 atoms): from 22 s (144 k-points, 6 steps) to 30 s (384 k-points, 5 steps) on 16 vCPUs (AMD EPYC), summing to 79 s.", "r²SCAN+rVV10 single point (10 atoms, 384 k-points): 12 s on 16 vCPUs (AMD EPYC).", "Together these used 24 vCPU-minutes."]}}